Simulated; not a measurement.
{"series": "Monolayers with Nb as an adatom", "what_changes": "the host", "about": "These values are gathered from the members' own records, and the series may have further members that aren't given here. A pair of members is compared in the methods that have both. The methods disagree on it if two put it in opposite orders, each by more than any stated margin, and it's otherwise too close to tell if one is within that margin. Signs are counted likewise. A percentage is null where the mean size is within the margin. Agreement between methods doesn't show that they're right.", "quantities": [{"quantity": "the neutral defect's formation energy, with every element from its own phase, in eV", "methods_and_checks": ["Plane-wave DFT, of single defects or pairs in free-standing monolayers, in cells of 72 to 252 sites at Γ, with no spin–orbit coupling. Each charge's lowest shape and spin was searched for, and charged cells are corrected to a lone defect. HSE06, r²SCAN+rVV10 and rev-vdW-DF2 are relaxed on their own lattices. The screened hybrid, whose exact exchange follows the sheet's screening, is a single point on HSE06's structure. X_Y is X on a site of Y, v a vacancy, ad an adatom and i an interstitial. The levels missed their lab check, by about 15% of the gap against 12 that were measured on substrates, and ordered those no better than chance. HSE06's type of doping was right in 24 of 26 cases. No formation energy was checked against a measurement."], "members": [{"member": "Nb_ad in MoS₂", "note": "At the charge 0 the same atoms were 1.4 eV lower as another defect, in HSE06, which isn't counted.", "HSE06": 4.04, "r²SCAN+rVV10": 4.09, "rev-vdW-DF2": 4.36}, {"member": "Nb_ad in WS₂", "note": "At the charge 0 the same atoms were 1.6 eV lower as another defect, in HSE06, which isn't counted.", "HSE06": 4.61, "r²SCAN+rVV10": 4.68, "rev-vdW-DF2": 4.9}, {"member": "Nb_ad in WSe₂", "note": "At the charge 0 the same atoms were 2.0 eV lower as another defect, in HSE06, which isn't counted.", "HSE06": 4.95, "r²SCAN+rVV10": 5.05, "rev-vdW-DF2": 5.33}, {"member": "Nb_ad in MoSe₂", "note": "At the charge 0 the same atoms were 1.8 eV lower as another defect, in HSE06, which isn't counted.", "HSE06": 4.48, "r²SCAN+rVV10": 4.55, "rev-vdW-DF2": 4.86}, {"member": "Nb_ad in MoTe₂", "note": "At the charge 0 the same atoms were 3.2 eV lower as another defect, in HSE06, which isn't counted.", "HSE06": 4.46, "r²SCAN+rVV10": 4.58, "rev-vdW-DF2": 4.93}, {"member": "Nb_ad in h-BN", "HSE06": 5.6, "r²SCAN+rVV10": 5.83, "rev-vdW-DF2": 6.29}, {"member": "Nb_ad in InSe", "HSE06": 3.17, "r²SCAN+rVV10": 3.3, "rev-vdW-DF2": 3.06}, {"member": "Nb_ad in phosphorene", "note": "In HSE06 the neutral adatom has moved one of the sheet's atoms 1.7 Å off its site, so this isn't a plain adatom's value. At the charge 0 the same atoms were 0.8 eV lower as another defect, in HSE06, which isn't counted. The defect bends or strains the whole cell, so its energies depend on the cell's size, and a substrate would change them.", "HSE06": 1.88}, {"member": "Nb_ad in HfS₂", "note": "The defect overlaps its images, so this value depends on the cell's size. In r²SCAN+rVV10 it moves by +0.13 eV from Γ to the zone's boundary.", "HSE06": 2.05, "r²SCAN+rVV10": 2.2, "rev-vdW-DF2": 1.99}, {"member": "Nb_ad in PtSe₂", "note": "In HSE06 the neutral adatom has moved one of the sheet's atoms 1.6 Å off its site, so this isn't a plain adatom's value. At the charge 0 the same atoms were 0.8 eV lower as another defect, in HSE06, which isn't counted.", "HSE06": 1.37}, {"member": "Nb_ad in SnS₂", "note": "The defect overlaps its images, so this value depends on the cell's size. In r²SCAN+rVV10 it moves by +0.14 eV from Γ to the zone's boundary. At the charge 0 the adatom has sunk in and pushed the atom under it towards the other face, nearly as a split interstitial, so this isn't a plain adatom's value.", "HSE06": 1.16, "r²SCAN+rVV10": 1.23, "rev-vdW-DF2": 0.92}], "agreement": {"margin": 0.1, "all methods": {"on_each_member's_sign": {"agree": 9, "disagree": 0}, "on_each_pair's_order": {"agree": 33, "disagree": 0, "too_close_to_tell": 3}}, "r²SCAN+rVV10 against HSE06": {"on_each_member's_sign": {"agree": 9, "disagree": 0}, "on_each_pair's_order": {"agree": 34, "disagree": 0, "too_close_to_tell": 2}, "mean_difference": 0.11, "mean_absolute_difference_as_percent_of_the_mean_size": 2.9, "mean_absolute_difference_in_changes_between_members_as_percent_of_their_mean_size": 3.8}, "rev-vdW-DF2 against HSE06": {"on_each_member's_sign": {"agree": 9, "disagree": 0}, "on_each_pair's_order": {"agree": 33, "disagree": 0, "too_close_to_tell": 3}, "mean_difference": 0.236, "mean_absolute_difference_as_percent_of_the_mean_size": 8.5, "mean_absolute_difference_in_changes_between_members_as_percent_of_their_mean_size": 21.6}}}, {"quantity": "the (+1/0) level, in eV above the middle of each method's own gap", "methods_and_checks": ["Plane-wave DFT, of single defects or pairs in free-standing monolayers, in cells of 72 to 252 sites at Γ, with no spin–orbit coupling. Each charge's lowest shape and spin was searched for, and charged cells are corrected to a lone defect. HSE06, r²SCAN+rVV10 and rev-vdW-DF2 are relaxed on their own lattices. The screened hybrid, whose exact exchange follows the sheet's screening, is a single point on HSE06's structure. X_Y is X on a site of Y, v a vacancy, ad an adatom and i an interstitial. The levels missed their lab check, by about 15% of the gap against 12 that were measured on substrates, and ordered those no better than chance. HSE06's type of doping was right in 24 of 26 cases. No formation energy was checked against a measurement."], "members": [{"member": "Nb_ad in MoS₂", "note": "HSE06's gap is 2.22 eV. At the charge 0 the same atoms were 1.4 eV lower as another defect, in HSE06, which isn't counted.", "HSE06": 0.08, "screened hybrid": 0.01, "r²SCAN+rVV10": -0.06, "rev-vdW-DF2": -0.15}, {"member": "Nb_ad in WS₂", "note": "HSE06's gap is 2.36 eV. At the charge 0 the same atoms were 1.6 eV lower as another defect, in HSE06, which isn't counted.", "HSE06": 0.07, "screened hybrid": -0.01, "r²SCAN+rVV10": -0.09, "rev-vdW-DF2": -0.23}, {"member": "Nb_ad in WSe₂", "note": "HSE06's gap is 2.08 eV. At the charge +1 the same atoms were 1.2 eV lower as another defect, in r²SCAN+rVV10's rough search, which isn't counted. At the charge 0 the same atoms were 2.0 eV lower as another defect, in HSE06, which isn't counted.", "HSE06": -0.06, "screened hybrid": -0.14, "r²SCAN+rVV10": -0.2, "rev-vdW-DF2": -0.33}, {"member": "Nb_ad in MoSe₂", "note": "HSE06's gap is 1.98 eV. At the charge +1 the same atoms were 1.1 eV lower as another defect, in HSE06, which isn't counted. At the charge 0 the same atoms were 1.8 eV lower as another defect, in HSE06, which isn't counted.", "HSE06": -0.05, "screened hybrid": -0.11, "r²SCAN+rVV10": -0.15, "rev-vdW-DF2": -0.25}, {"member": "Nb_ad in MoTe₂", "note": "HSE06's gap is 1.57 eV. At the charge 0 the same atoms were 3.2 eV lower as another defect, in HSE06, which isn't counted.", "HSE06": -0.06, "screened hybrid": -0.1, "r²SCAN+rVV10": -0.14, "rev-vdW-DF2": -0.17}, {"member": "Nb_ad in h-BN", "note": "HSE06's gap is 5.67 eV.", "HSE06": -0.84, "screened hybrid": -0.65, "r²SCAN+rVV10": -1.19, "rev-vdW-DF2": -1.02}, {"member": "Nb_ad in InSe", "note": "HSE06's gap is 2.27 eV.", "HSE06": -0.04, "screened hybrid": -0.08, "r²SCAN+rVV10": -0.06}, {"member": "Nb_ad in phosphorene", "note": "HSE06's gap is 1.60 eV. In HSE06 the neutral adatom has moved one of the sheet's atoms 1.7 Å off its site, so this isn't a plain adatom's value. At the charge +1, r²SCAN+rVV10 has another shape or spin than HSE06, and rev-vdW-DF2 starts from that. At the charge +1 the carrier is lower when spread over the cell in r²SCAN+rVV10, where a higher state that holds it is counted. At the charge +1 the same atoms were 1.0 eV lower as another defect, in HSE06, which isn't counted. At the charge 0 the same atoms were 0.8 eV lower as another defect, in HSE06, which isn't counted."}, {"member": "Nb_ad in HfS₂", "note": "HSE06's gap is 2.18 eV.", "HSE06": 0.17, "screened hybrid": 0.17, "r²SCAN+rVV10": 0.06, "rev-vdW-DF2": -0.1}, {"member": "Nb_ad in PtSe₂", "note": "HSE06's gap is 1.98 eV. In HSE06 the neutral adatom has moved one of the sheet's atoms 1.6 Å off its site, so this isn't a plain adatom's value. At the charge +1 the same atoms were 0.5 eV lower as another defect, in r²SCAN+rVV10's rough search, though against the neutral state the counted one then gained most of that in the main cell. At the charge 0 the same atoms were 0.8 eV lower as another defect, in HSE06, which isn't counted.", "HSE06": -0.13, "screened hybrid": -0.09}, {"member": "Nb_ad in SnS₂", "note": "HSE06's gap is 2.52 eV. At the charge 0 the adatom has sunk in and pushed the atom under it towards the other face, nearly as a split interstitial, so this isn't a plain adatom's value.", "HSE06": 0.73, "screened hybrid": 0.76, "r²SCAN+rVV10": 0.5, "rev-vdW-DF2": 0.31}]}, {"quantity": "the (0/-1) level, in eV above the middle of each method's own gap", "methods_and_checks": ["Plane-wave DFT, of single defects or pairs in free-standing monolayers, in cells of 72 to 252 sites at Γ, with no spin–orbit coupling. Each charge's lowest shape and spin was searched for, and charged cells are corrected to a lone defect. HSE06, r²SCAN+rVV10 and rev-vdW-DF2 are relaxed on their own lattices. The screened hybrid, whose exact exchange follows the sheet's screening, is a single point on HSE06's structure. X_Y is X on a site of Y, v a vacancy, ad an adatom and i an interstitial. The levels missed their lab check, by about 15% of the gap against 12 that were measured on substrates, and ordered those no better than chance. HSE06's type of doping was right in 24 of 26 cases. No formation energy was checked against a measurement."], "members": [{"member": "Nb_ad in MoS₂", "note": "HSE06's gap is 2.22 eV. At the charge 0 the same atoms were 1.4 eV lower as another defect, in HSE06, which isn't counted. At the charge -1 the same atoms were 2.3 eV lower as another defect, in r²SCAN+rVV10's rough search, which isn't counted.", "HSE06": 1.37, "screened hybrid": 1.35, "r²SCAN+rVV10": 1.25, "rev-vdW-DF2": 1.06}, {"member": "Nb_ad in WS₂", "note": "HSE06's gap is 2.36 eV. At the charge 0 the same atoms were 1.6 eV lower as another defect, in HSE06, which isn't counted.", "HSE06": 1.46, "screened hybrid": 1.44, "r²SCAN+rVV10": 1.36, "rev-vdW-DF2": 1.12}, {"member": "Nb_ad in WSe₂", "note": "HSE06's gap is 2.08 eV. At the charge 0 the same atoms were 2.0 eV lower as another defect, in HSE06, which isn't counted.", "HSE06": 0.96, "screened hybrid": 1.02, "r²SCAN+rVV10": 0.85, "rev-vdW-DF2": 0.34}, {"member": "Nb_ad in MoSe₂", "note": "HSE06's gap is 1.98 eV. In HSE06 and the screened hybrid the perfect sheet's own level for trapped electrons is deeper than this one or within 0.2 eV of it, so in this step the defect holds them little better, if at all. At the charge -1, r²SCAN+rVV10 has another shape or spin than HSE06, and rev-vdW-DF2 starts from that. At the charge 0 the same atoms were 1.8 eV lower as another defect, in HSE06, which isn't counted. At the charge -1 the same atoms were 2.8 eV lower as another defect, in HSE06, which isn't counted.", "HSE06": 1.26, "screened hybrid": 1.2, "rev-vdW-DF2": 0.93}, {"member": "Nb_ad in MoTe₂", "note": "HSE06's gap is 1.57 eV. In HSE06 and the screened hybrid the perfect sheet's own level for trapped electrons is deeper than this one or within 0.2 eV of it, so in this step the defect holds them little better, if at all. At the charge 0 the same atoms were 3.2 eV lower as another defect, in HSE06, which isn't counted.", "HSE06": 0.7, "screened hybrid": 0.81, "r²SCAN+rVV10": 0.78}, {"member": "Nb_ad in h-BN", "note": "HSE06's gap is 5.67 eV. In HSE06, the screened hybrid, r²SCAN+rVV10, rev-vdW-DF2, r²SCAN+rVV10 with spin–orbit coupling and r²SCAN+rVV10 in the large cell electrons reach far into the cell's vacuum, so that state may not be bound.", "HSE06": 2.81, "screened hybrid": 3.06, "r²SCAN+rVV10": 2.37, "rev-vdW-DF2": 2.35}, {"member": "Nb_ad in InSe", "note": "HSE06's gap is 2.27 eV. At the charge -1 the same atoms were 0.5 eV lower as another defect, in r²SCAN+rVV10's rough search, which isn't counted.", "HSE06": 0.85, "screened hybrid": 0.91, "r²SCAN+rVV10": 0.7, "rev-vdW-DF2": 0.61}, {"member": "Nb_ad in phosphorene", "note": "HSE06's gap is 1.60 eV. In HSE06 the neutral adatom has moved one of the sheet's atoms 1.7 Å off its site, so this isn't a plain adatom's value. At the charge 0 the same atoms were 0.8 eV lower as another defect, in HSE06, which isn't counted. At the charge -1 the same atoms were 0.6 eV lower as another defect, in r²SCAN+rVV10's rough search, which isn't counted.", "HSE06": 0.61, "screened hybrid": 0.59}, {"member": "Nb_ad in HfS₂", "note": "HSE06's gap is 2.18 eV.", "HSE06": 0.5, "screened hybrid": 0.48, "r²SCAN+rVV10": 0.39, "rev-vdW-DF2": 0.26}, {"member": "Nb_ad in PtSe₂", "note": "No such level was found in or near the gap."}, {"member": "Nb_ad in SnS₂", "note": "HSE06's gap is 2.52 eV. The defect overlaps its images, so this value depends on the cell's size. In r²SCAN+rVV10 it moves by +0.19 eV from Γ to the zone's boundary. At the charges 0 and -1 the adatom has sunk in and pushed the atom under it towards the other face, nearly as a split interstitial, so this isn't a plain adatom's value. At the charge -1, r²SCAN+rVV10 has another shape or spin than HSE06, and rev-vdW-DF2 starts from that. At the charge -1 the same atoms were 0.2 eV lower as another defect, in r²SCAN+rVV10's rough search, which may be this same form.", "HSE06": 1.26, "screened hybrid": 1.29, "r²SCAN+rVV10": 1.14, "rev-vdW-DF2": 0.92}]}]}